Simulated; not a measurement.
{"formula": "IrIn", "space_group": "C2/m", "property": "Bader charges", "method": {"name": "r²SCAN, with Bader's analysis of the density", "program": "our DFT code", "known_error": "In our tests on over 100 crystals, our DFT code's and VASP's mean charges of an element differed by 0.01 e in the median, and by about 0.3 e at most, in perchlorates, where our DFT code's match a calculation with all the electrons."}, "notes": ["Sites are numbered by element in the order of the structure's list, and are given only where an element's atoms differ by 0.05 e or more.", "A Bader charge is not an oxidation state: in a salt it's usually smaller, and in an alloy it also counts how the atoms share the space.", "Our own script averages the atoms' charges, and gives any maximum of the density on a bond between two like atoms of a non-metal or metalloid to those atoms.", "Electrons between the atoms, as in an electride, count as an atom's unless the density has a maximum there.", "The values leave out spin–orbit coupling."], "values": {"mean_charges_e": {"Ir": -0.8, "In": 0.8}, "charges_of_unlike_sites_e": {"Ir1": -0.67, "Ir2": -0.78, "Ir3": -0.88, "In1": 0.73, "In2": 0.79, "In3": 0.85}, "mean_basin_volumes_Å3": {"Ir": 20.1, "In": 16.3}}, "structure": {"cell": {"a": 13.124, "b": 4.451, "c": 7.461, "beta": 123.32}, "sites": [["Ir", "2a", 0, 0, 0], ["Ir", "4i", 0.1006, 0, 0.4381], ["Ir", "4i", 0.2555, 0, 0.277], ["In", "2d", 0, 0.5, 0.5], ["In", "4i", 0.1545, 0, 0.853], ["In", "4i", 0.3693, 0, 0.749]], "relaxed_in": "r²SCAN", "starting_structure": "a calculated one from the Alexandria database"}, "ground_state": {"method": "r²SCAN", "program": "our DFT code", "energy_above_hull_meV_per_atom": 81, "magnetic_order": "none"}, "run_times": {"this_property": ["Our DFT code, r²SCAN single point with Bader charges (10 atoms, 540 k-points): 13 s on 16 vCPUs (AMD EPYC)."]}}